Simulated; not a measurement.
{"formula": "Co2B", "space_group": "I4/mcm", "property": "vacancy", "of": {"defect": "Co vacancy", "charge": 0}, "method": {"name": "r²SCAN supercell, relaxed in a fixed cell", "program": "dft", "known_error": "In 25 pure metals the vacancy's energy was 0.3 eV from the measured one on average and up to 1.1 eV off; no alloy or metallic compound was checked, and of magnetic compounds only two oxides, whose O vacancies were 0.3 and 0.9 eV too high."}, "notes": ["It is in a ferromagnetic supercell of 96 atoms that repeats every 9.9 Å.", "The remaining notes are on the crystal's structure and ground state.", "r²SCAN puts the magnetic metals Cr, Fe and Co too low in energy beside many of their compounds, so one that has been made can seem unstable, most of all where that element is among its competing phases.", "r²SCAN can give a metal moments that are too large, or that the real one lacks, and can choose the wrong order."], "caution": "Some of these results are doubtful; see the notes after them.", "structure": {"cell": {"a": 4.925, "c": 4.256}, "sites": [["Co", "8h", 0.1688, 0.6688, 0], ["B", "4a", 0, 0, 0.25]], "relaxed_in": "r²SCAN", "starting_structure": "a measured one from the Crystallography Open Database"}, "values": {"formation_energy_with_its_atom_put_in_its_element_eV": 1.78, "the_same_with_no_atom_moved_eV": 1.99, "element_as": "ferromagnetic fcc Co (space group Fm-3m, lower in r²SCAN than its usual form)", "change_of_net_moment_muB": -2.0}, "ground_state": {"method": "r²SCAN", "program": "dft", "energy_above_hull_meV_per_atom": 9, "magnetic_order": "ferromagnetic"}, "notes_on_the_results": {"notes": ["Relaxing moves the nearest atoms: 4 B by 0.08 Å inwards on average; 3 Co by 0.05 Å inwards on average.", "A learned potential (PET-OMat) gave DFT its first guess, and found no other low minimum by pushing the atoms around this vacancy.", "The crystal lies above a mixture that has elemental Co, so Co's chemical potential in it may be above the element's, which would raise the energy by as much."]}, "run_times": {"this_property": ["The learned potential PET-OMat, relaxations of a supercell with a vacancy (95 atoms, 1 defect position): 27 s on 16 vCPUs (AMD EPYC).", "r²SCAN relaxation in a fixed cell, 2 runs (16 k-points, spin-polarised, 4 steps): 16 min (95 atoms) and 17 min (96 atoms) on 16 vCPUs (AMD EPYC).", "r²SCAN single point, 2 runs (spin-polarised): 1.8 min (6 atoms, 3,200 k-points) and 13 min (95 atoms, 16 k-points) on 16 vCPUs.", "r²SCAN single point (6 atoms, 256 k-points, spin-polarised): 10 s on 4 vCPUs (AMD EPYC).", "r²SCAN single point (95 atoms, 200 k-points, spin-polarised): 33 min on 32 vCPUs (AMD EPYC).", "Together these used 31 vCPU-hours.", "Its runs, timed or not, include those on the perfect crystal, but not any shared ones behind its element's energy."]}}